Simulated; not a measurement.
{"material": "amorphous Si₅₉N₄₁ at 2.867 g/cm³", "nominal_atomic_percent": {"N": 41.0, "Si": 59.0}, "how_its_cells_were_made": "Learned potentials (NEPs) cooled 6 melts of about 100 atoms (starting temperature 3300 to 3700 K) at 5.8 to 26 K/ps, at the stated density. Of several coolings of each, the amorphous one of lowest energy was annealed by the learned potential PET-MAD. The amorphous ones were 5 from NEP89 and 1 from the NEP fitted to PBEsol. VASP, in r²SCAN+rVV10 without spin, then relaxed each glass's atoms at 0 K. Springs hindered gas molecules from forming while it was hot. The density is an input. So fast a quench leaves far more dangling bonds than a real film has, and the composition may really crystallise or unmix.", "cells": 6, "density": {"method": "It's an input.", "g_per_cm3": 2.87}, "pressure": {"method": "The static pressure at that density, in r²SCAN+rVV10 by our DFT code.", "known_error": "It was within 1.5 GPa of VASP's in 19 films. It depends on the quench, and isn't a prediction of a deposited film's stress.", "gpa": 1.3}, "thermal_conductivity": {"method": "Calculated by the harmonic theory of Allen and Feldman, in r²SCAN+rVV10 without spin, by our plane-wave PAW DFT code. That relaxed each cell's atoms again at its volume, to 0.003 eV/Å, and found its force constants by perturbation theory, at 500 eV and the k-point (¼, ¼, ¼). They were interpolated to 4×4×4 wavevectors, with the long-ranged forces of the Born charges. Those forces are left out in cells 2, 3, 4, 5 and 6, and the levels there are smeared by 0.05 eV. A mode's diffusivity sums its couplings to the others by the heat flux, and we gave that sum's delta function a Gaussian's standard deviation of 1.4 to 1.5 meV, which is four spacings of the lower half of the modes. The modes have Bose–Einstein statistics, and the structure is frozen at every temperature. Anharmonicity, the long free paths of sound waves, any electrons' heat and a film's interfaces are left out.", "known_error": "It failed its check, and can read far too low. For 17 films of silicon nitride, silicon and carbon at room temperature, it gave a median 0.7 of the measured value, and 0.4 to 1.0 for eight in ten. It told them apart no better than one constant does. Hydrogenated silicon came out at a third of the measured value, and a bulk diamond-like carbon at under a tenth. Three carbon films read 0.8 to 1.5 at room temperature, and 0.4 to 0.9 at 100 K.", "numerical_tests": "In tests on ten networks' cells, more k-points moved the value at 300 K by 1% or less, and the Born charges' forces by up to 3%. Twice the atoms raised silicon's by 11%. VASP's force constants, with our own sum, agreed within about 1% in one cell.", "cautions": ["Some of these results are doubtful; see the notes after them."], "at_300_k_w_per_m_k": 1.06, "its_standard_error_over_the_cells": 0.02, "by_cell_at_300_k_w_per_m_k": {"1": 1.09, "2": 1.05, "3": 1.03, "4": 0.975, "5": 1.05, "6": 1.14}, "thermal_diffusivity_at_300_k_mm2_per_s": 0.522, "by_temperature_w_per_m_k": {"100 K": 0.471, "150 K": 0.71, "200 K": 0.873, "250 K": 0.982, "300 K": 1.06, "400 K": 1.15, "500 K": 1.2, "600 K": 1.23}, "notes_on_the_results": {"cautions": ["In every cell, halving or doubling the Gaussian changes the value at 100 K by 13 to 20%.", "Cell 2: Its response to a field was very uneven, or off by over 10% by the program's estimate, so it was run again without the field.", "Cell 6: Its response to a field was very uneven, or off by over 10% by the program's estimate, so it was run again without the field."]}}, "minimum_thermal_conductivity": {"method": "Cahill and Pohl's formula, for comparison, with the speeds of sound from Voigt's averages of VASP's r²SCAN+rVV10 elastic constants. For those a learned potential proposed how the ions follow a strain.", "known_error": "For 17 films, the value at 300 K was a median 0.75 of the measured one, and 0.55 to 1.5 for eight in ten. It told them apart no better than one constant does.", "longitudinal_and_transverse_speeds_km_per_s": [9.18, 5.26], "at_300_k_w_per_m_k": 1.4, "at_high_temperature_w_per_m_k": 2.0}, "thermodynamics": {"method": "Our harmonic sums over the same r²SCAN+rVV10 modes of our DFT code, at constant volume.", "known_error": "They weren't checked against measurements. They leave out anharmonicity, expansion, the glass transition and the configurational entropy.", "heat_capacity_j_per_g_k": {"100 K": 0.204, "150 K": 0.365, "200 K": 0.503, "250 K": 0.616, "300 K": 0.706, "400 K": 0.835, "500 K": 0.916, "600 K": 0.968}, "vibrational_entropy_at_300_k_j_per_k_and_mole_of_atoms": 13.0, "zero_point_energy_mev_per_atom": 94.2}, "vibrations": {"method": "Our sums over the same harmonic r²SCAN+rVV10 modes and Allen–Feldman diffusivities of our DFT code, with the cells pooled. A participation ratio is 1 where all atoms share a mode's energy equally.", "known_error": "They weren't checked against measurements. In four cells of various glasses, VASP's wavenumbers agreed within about 5 cm⁻¹ (root mean square). So small a cell describes the lowest band poorly, and overstates a localised mode's participation ratio.", "columns": ["per cent of the modes", "their mean diffusivity in mm²/s", "per cent of the conductivity at 300 K", "their mean participation ratio at Γ", "per cent of the infrared intensity at Γ, by the Born charges of cell 1"], "by_wavenumber_per_cm": {"0 to 100": [1.5, 2.193, 10.0, 0.15, 0.9], "100 to 200": [11.3, 0.8, 26.1, 0.39, 0.9], "200 to 300": [14.4, 0.666, 25.8, 0.5, 2.1], "300 to 400": [15.7, 0.531, 20.1, 0.49, 4.0], "400 to 500": [14.3, 0.339, 10.2, 0.42, 6.9], "500 to 600": [9.2, 0.258, 4.2, 0.33, 2.5], "600 to 700": [7.3, 0.182, 1.9, 0.26, 3.0], "700 to 800": [5.0, 0.051, 0.3, 0.09, 11.9], "800 to 900": [9.2, 0.085, 0.7, 0.15, 32.4], "900 to 1000": [8.1, 0.103, 0.6, 0.15, 27.0], "1000 to 1100": [3.5, 0.078, 0.1, 0.11, 7.8], "1100 to 1200": [0.5, 0.004, 0.0, 0.03, 0.5], "1200 to 1300": [0.1, 0.0, 0.0, 0.02, 0.0]}}, "run_times": ["r²SCAN+rVV10 relaxation, perturbation theory with a field and Allen–Feldman sums in our DFT code, 3 runs (98 to 102 atoms): 579 to 787 s each on 16 vCPUs (AMD EPYC).", "r²SCAN+rVV10 relaxation, perturbation theory and Allen–Feldman sums in our DFT code, 5 runs (98 to 102 atoms): 454 to 1,033 s each on 16 vCPUs (AMD EPYC, Intel Xeon)."]}